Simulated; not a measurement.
{"formula": "Rb2PdIBr3", "space_group": "Amm2", "property": "orbital make-up of the electronic states", "method": {"name": "r²SCAN+rVV10, with Löwdin's projections of the states", "program": "our DFT code", "known_error": "In our tests on 61 crystals, our DFT code and VASP agreed within 0.05 eV on a centre and 1 point on a share nine times in ten, but another choice of orbitals often changes a share by 10 to 60% of itself, and typically moves a centre by 0.1 eV, or by 0.3 for an early metal's d and 0.7 for a metal's p."}, "notes": ["Our DFT code projects the states on free atoms' orbitals, made orthogonal by Löwdin's method, and our own script averages over energy, so counts and shares are approximate.", "A shell's centre is the mean energy of the middle 80% of its filled states, over all its element's atoms, and its marks are the means around their 10% and 90% points. Its count includes its share of the bonds, so a formally empty shell has one too.", "Energies are from the valence-band top, and states are counted down to −12 eV, or −17 for Rb 4p, I 5p and Br 4p. A shell may have gaps between its marks, so its centre is a mean and needn't be a level. Weight in a distant band can pull a mark far out, and the centre too.", "The shares of the highest filled and the lowest empty state are means over any states that are degenerate with them. Those within 0.3 eV can differ, since a flatter band nearby can outweigh that state.", "The rest of the states lies in shells that aren't named, such as most elements' outer s, or in no orbital, as between the atoms. Most metals' empty p shells aren't projected on, so their neighbours' counts and shares take in part of that weight.", "These states are calculated without spin–orbit coupling, which would split Br 4p, I 5p and Rb 4p.", "The remaining notes are on the crystal's structure and ground state.", "In our tests on compounds of Rh, Ir, Pd, Pt or Au with oxygen or a halogen, the gap in r²SCAN+rVV10 was typically 30 to 50% narrower than HSE06's, which may itself be too wide."], "values": {"filled_shells": {"Rb 4p": {"electrons_per_atom": 6.0, "centre_eV": -9.8, "lower_mark_eV": -9.9, "upper_mark_eV": -9.7}, "Pd 4d": {"electrons_per_atom": 9.0, "centre_eV": -1.63, "lower_mark_eV": -3.8, "upper_mark_eV": -0.4}, "I 5p": {"electrons_per_atom": 5.4, "centre_eV": -1.39, "lower_mark_eV": -3.2, "upper_mark_eV": -0.3}, "Br 4p": {"electrons_per_atom": 5.5, "centre_eV": -2.09, "lower_mark_eV": -3.8, "upper_mark_eV": -0.7}}, "shares_within_0.3_eV_of_the_valence_band_top_percent": {"I 5p": 48, "Pd 4d": 37, "Br 4p": 14, "the rest": 1}, "shares_within_0.3_eV_of_the_conduction_band_bottom_percent": {"Pd 4d": 42, "Br 4p": 36, "I 5p": 16, "the rest": 6}, "shares_of_the_highest_filled_state_percent": {"I 5p": 54, "Pd 4d": 33, "Br 4p": 12, "the rest": 1}, "shares_of_the_lowest_empty_state_percent": {"Pd 4d": 43, "Br 4p": 34, "I 5p": 15, "the rest": 7}}, "structure": {"cell": {"a": 4.529, "b": 11.216, "c": 10.354}, "sites": [["Rb", "4d", 0, 0.2351, 0], ["Pd", "2b", 0.5, 0, 0.2525], ["I", "2b", 0.5, 0, 0.5043], ["Br", "2b", 0.5, 0, 0.0114], ["Br", "4e", 0.5, 0.2193, 0.2517]], "relaxed_in": "r²SCAN+rVV10", "starting_structure": "a calculated one from the Open Quantum Materials Database"}, "ground_state": {"method": "r²SCAN+rVV10", "program": "our DFT code", "energy_above_hull_meV_per_atom": 22, "magnetic_order": "none"}, "notes_on_the_results": {"notes": ["The highest energy at which Rb 4p holds most of the states is −9.67 eV, and the next band begins 5.40 eV above that."]}, "run_times": {"this_property": ["Our DFT code, r²SCAN+rVV10 single point with density of states (7 atoms, 96 k-points, 768-point k-mesh for the density of states): 31 s on 16 vCPUs (Intel Xeon)."]}}